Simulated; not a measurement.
{"formula": "Ag7Au3Zn", "space_group": "P3m1", "property": "Bader charges", "method": {"name": "r²SCAN, with Bader's analysis of the density", "program": "our DFT code", "known_error": "In our tests on over 100 crystals, our DFT code's and VASP's mean charges of an element differed by 0.01 e in the median, and by about 0.3 e at most, in perchlorates, where our DFT code's match a calculation with all the electrons."}, "notes": ["A Bader charge is not an oxidation state: in a salt it's usually smaller, and in an alloy it also counts how the atoms share the space.", "Our own script averages the atoms' charges, and gives any maximum of the density on a bond between two like atoms of a non-metal or metalloid to those atoms.", "Electrons between the atoms, as in an electride, count as an atom's unless the density has a maximum there.", "The values leave out spin–orbit coupling."], "structure": {"cell": {"a": 5.724, "c": 6.968}, "sites": [["Ag", "1a", 0, 0, 0], ["Ag", "3d", 0.4998, 0.5002, 0.0054], ["Ag", "3d", 0.8315, 0.1685, 0.3382], ["Au", "3d", 0.1676, 0.8324, 0.6667], ["Zn", "1b", "1/3", "2/3", 0.3522]], "relaxed_in": "r²SCAN", "starting_structure": "a calculated one from the Alexandria database"}, "values": {"mean_charges_e": {"Ag": 0.04, "Au": -0.25, "Zn": 0.45}, "mean_basin_volumes_Å3": {"Ag": 17.4, "Au": 21.0, "Zn": 13.0}}, "ground_state": {"method": "r²SCAN", "program": "our DFT code", "energy_above_hull_meV_per_atom": 87, "magnetic_order": "none"}, "run_times": {"this_property": ["Our DFT code, r²SCAN single point with Bader charges (11 atoms, 525 k-points): 63 s on 4 vCPUs (Intel Xeon)."]}}